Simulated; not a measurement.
{"formula": "ScPd5In4", "space_group": "P4/mmm", "property": "relaxed structure and formation energy", "method": {"name": "r²SCAN", "program": "dft", "known_error": "On alloys and other crystals with few anions or none in our tests, it missed measured formation enthalpies by 0.05 eV per atom and volumes by 1.5% on average. Its competing phases and elements may have used any of our builds. Put on one zero, their energies agreed within 0.13 meV per atom in nine of ten, but about one magnetic run in fifty ended in another state."}, "notes": ["A learned potential took the relaxation's first steps, and DFT finished it. No distortion of lower symmetry was looked for, except any that an order of spins or orbitals brings, so the crystal may be unstable against one.", "The hull is built from a list of measured and predicted phases of these elements, in the same method. Most of those were relaxed by a learned potential and then loosely by DFT, which in a few left the potential's cell as it was.", "In our tests the cohesive energies of 22 transition metals missed by 0.4 eV per atom on average, and a compound carries its elements' errors in proportion.", "The states at the Fermi level are averaged over about 0.1 eV.", "A label such as Pd1 counts that element's sites, in the structure's order.", "The formation energy is relative to hcp Sc (ferromagnetic in r²SCAN, unlike the real metal; the moments lower that metal by about 40 meV per Sc atom), fcc Pd (ferromagnetic in r²SCAN, unlike the real metal; the moments lower that metal by about 10 meV per Pd atom) and tetragonal In.", "Our list of phases has no other structure of this formula, so none was compared."], "structure": {"cell": {"a": 3.305, "c": 16.047}, "sites": [["Sc", "1a", 0, 0, 0], ["Pd", "1d", 0.5, 0.5, 0.5], ["Pd", "2h", 0.5, 0.5, 0.0975], ["Pd", "2h", 0.5, 0.5, 0.3004], ["In", "2g", 0, 0, 0.1989], ["In", "2g", 0, 0, 0.3998]], "relaxed_in": "r²SCAN", "before_relaxation": {"source": "a calculated one from the Alexandria database", "space_group": "P4/mmm", "cell": {"a": 3.331, "c": 16.231}, "sites": [["Sc", "1a", 0, 0, 0], ["Pd", "1d", 0.5, 0.5, 0.5], ["Pd", "2h", 0.5, 0.5, 0.0964], ["Pd", "2h", 0.5, 0.5, 0.2997], ["In", "2g", 0, 0, 0.1983], ["In", "2g", 0, 0, 0.3997]]}}, "values": {"formation_energy_eV_per_atom": -0.658, "energy_above_hull_meV_per_atom": 42, "cohesive_energy_eV_per_atom": 4.07, "band_gap_eV": 0.0, "states_at_fermi_level_per_eV_per_atom": 0.37, "unenhanced_sommerfeld_coefficient_mJ_per_K2_per_mol_of_atoms": 0.87, "density_g_per_cm3": 9.82, "volume_Å3_per_atom": 17.53, "magnetic_order": "none", "dimensions_of_bonding": 3, "is_polar": false, "nearest_neighbours_Å": {"Sc–Pd": 2.81, "Pd–In": 2.83}, "neighbours": {"Sc": "8 Pd at 2.81 Å, 2 In at 3.19 Å and 4 Sc at 3.30 Å", "Pd1": "8 In at 2.84 Å and 6 Pd (2 at 3.20 and 4 at 3.30 Å)", "Pd2": "4 Sc at 2.81 Å, 4 In at 2.85 Å and 6 Pd (1 at 3.13, 1 at 3.26 and 4 at 3.30 Å)", "Pd3": "8 In (4 at 2.83 and 4 at 2.85 Å) and 6 Pd (1 at 3.20, 1 at 3.26 and 4 at 3.30 Å)", "In1": "8 Pd at 2.85 Å, 1 Sc at 3.19 Å and 5 In (1 at 3.22 and 4 at 3.30 Å)", "In2": "8 Pd (4 at 2.83 and 4 at 2.84 Å) and 6 In (2 at 3.22 and 4 at 3.30 Å)"}, "lowest_mixture_of_other_formulas": [{"formula": "ScPd4In3", "space_group": "I4/mmm", "share_of_atoms": 0.8, "formation_energy_eV_per_atom": -0.732, "structure_is_from": "Alexandria"}, {"formula": "Pd13In9", "space_group": "P-3m1", "share_of_atoms": 0.105, "formation_energy_eV_per_atom": -0.588, "structure_is_by_analogy": true}, {"formula": "Pd2In3", "space_group": "P-3m1", "share_of_atoms": 0.095, "formation_energy_eV_per_atom": -0.556, "structure_is_from": "the Materials Project"}], "energy_above_that_mixture_meV_per_atom": 42}, "notes_on_the_results": {"notes": ["No lower state came from starting with parallel spins."]}, "run_times": {"relaxation_and_ground_state": ["The learned potential PET-MAD, first guess at the structure, which DFT may not use (10 atoms): 14 s on 4 vCPUs (AMD EPYC).", "r²SCAN single point, 5 runs (10 atoms): from 8 s (256 k-points, light settings) to 20 s (256 k-points, spin-polarised, light settings) on 4 vCPUs (AMD EPYC), summing to 75 s.", "r²SCAN relaxation (10 atoms, 256 k-points, 5 steps): 10 s on 16 vCPUs (AMD EPYC).", "r²SCAN single point with band energies (10 atoms, 288 k-points, bands at 141 k-points): 11 s on 16 vCPUs (AMD EPYC).", "Together these used 12 vCPU-minutes."]}}